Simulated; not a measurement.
{"fragment": "I", "formula": "I", "covered_by": "Cl*, 7 in the cell, or 7.0 a nm²", "face": "Rh(111)", "about": "Part of a network of reactions for the thermal atomic layer deposition of Rh on itself. The slab was cut from the crystal at rev-vdW-DF2's lattice (a = 3.811 Å), and is 6.6 Å thick, with its lowest 50% of atoms held. In rev-vdW-DF2's tests of this slab with Cl, CO and an adatom, a finer k-mesh than the energies' moved an energy of adsorption by up to 0.01 eV (0.6%), a wider cell (where the site was the same) by 0.04 eV (2.1%), and more held layers by 0.06 eV (3.0%), where the percentages are of those energies' mean size. The clean slab has no moment in rev-vdW-DF2, but r²SCAN+rVV10 has a magnetic state that is 3 meV an atom lower, which isn't used.", "method": "Plane-wave PAW DFT in our DFT code. rev-vdW-DF2 made the structures and vibrations, from starts that learned potentials proposed, and r²SCAN+rVV10, optB88-vdW and RPBE are single points on those structures. optB88-vdW is close kin to rev-vdW-DF2, so their agreement shows little. RPBE has no dispersion, so it binds large fragments too weakly, to the slab and to each other. A star marks what is adsorbed. Energies are electronic, with no zero-point energy unless they say so. PET-MAD ran with D3 dispersion. The slab is Rh64, with its lowest 32 atoms held, in a cell of 1.01 nm² by 22.5 Å, with a dipole correction. Its k-mesh is 2×2 shifted for structures and 3×3 shifted for energies, which are extrapolated from a Gaussian smearing of 0.2 eV. Each energy had a search for lower electronic states. rev-vdW-DF2's also tested for a magnet, and the other methods have spin only where it found one. In a bond or a structure the slab's atoms are marked (s) and the layer's (l), and z is from the slab's highest atom under the layer alone. Atoms count as bonded within 1.22 times the sum of their covalent radii plus 0.1 Å, and hollows of different stacking aren't told apart. Wavenumbers are with the slab held still, so by the reduced mass the stretch of a bond to one of its atoms is too low, by up to about half where that atom is much the lighter. The layer is held still too, so the stretch of a heavy atom's bond to one of its light atoms can be several times too low. The layer's copies are spectators, and whatever the equation names is added to them. Every structure has that same count, which stay whole on the slab but are arranged anew, and its energy is taken against the layer alone, as its own search arranged it, which needn't be the lowest way. What is added can squeeze the spectators into the rest of a small cell, which can cost more than on a wide face at this coverage. Only a metal atom that is added, bare or in a complex, may bond to spectators, and not if one of its ligands is their like. Any other bond to one counts as another species, and so as another step. Whether such a layer would form, or last at a process's temperature, isn't tested here.", "the_layer_alone_in_rev-vdW-DF2": {"copies_by_their_bonds": {"Cl to 2 Rh": 5, "Cl to 3 Rh": 2}}, "known_errors": ["Against 9 binding energies of H, O and small molecules on Ru, Rh and Ir, derived from measurements, the mean absolute error was 0.33 eV (29% of the mean size) in rev-vdW-DF2, 0.49 (43%) in r²SCAN+rVV10, 0.33 (29%) in optB88-vdW and 0.29 (25%) in RPBE. In rev-vdW-DF2, all of them were too strong. RPBE's error is mostly that of NH₃ and two alkanes, which it binds too weakly or not at all. In rev-vdW-DF2, 7 differences between them of over 0.2 eV (0.61 on average) were 25% off, and 100% had the right sign. So rev-vdW-DF2 missed our pass mark (0.2 eV and 25%, with differences under 50% off and 85% right in sign). Trends between faces are barely tested. No measured case had a halogen, a precursor or a large ligand, or was on Mo or a compound.", "That check is of clean faces. Among spectators only two values were checked, water's binding among O on Ru and CO's barrier to burning among O on Rh (with 0.44 of a layer, against the measured 0.5), and the mean absolute error was 0.18 eV (20% of the mean size) in rev-vdW-DF2, 0.33 (37%) in r²SCAN+rVV10, 0.18 (21%) in optB88-vdW and 0.27 (30%) in RPBE. These are too few for a pass.", "A lower arrangement may exist. A fragment that is no step's reactant has seldom had such a start.", "Of 161 random states and tops on covered faces, a search twice as long from another seed found one lower by over 0.1 eV for 29 (18%), by 1.12 eV at most, and only a higher one for 25. It found one for 1 of the 2 that had none.", "In 14 random cases with no spin in the narrower cells, VASP's r²SCAN+rVV10 gave the saddles' heights over their two ends within 0.008 eV of this program's on average (1.0% of their mean size), and 0.04 eV at worst."], "search": "The learned potential PET-MAD relaxed 72 starts, and then 32 changes to the lowest. Some were set aside, as it bonded to a spectator (15 starts). Another learned potential relaxed the lowest again. DFT relaxed 5 of the proposed structures.", "reaction": "I(g) → I*", "its_energy_eV": {"covered": {"rev-vdW-DF2": -2.17, "r²SCAN+rVV10": -2.18, "optB88-vdW": -2.17, "RPBE": -1.31, "range": "0.87 eV, 44% of their mean size (0.01 eV without RPBE)", "signs": "agree"}, "clean": {"rev-vdW-DF2": -3.4, "r²SCAN+rVV10": -3.62, "optB88-vdW": -3.31, "RPBE": -2.64}}, "rise_from_the_clean_face_eV": {"rev-vdW-DF2": 1.23, "r²SCAN+rVV10": 1.44, "optB88-vdW": 1.14, "RPBE": 1.33, "range": "0.30 eV, 23% of their mean size (0.30 eV without RPBE)", "signs": "agree"}, "in_rev-vdW-DF2": {"bonded": "I to 3 Rh", "bonded_on_the_clean_face": "I to 3 Rh", "bonds_to_the_slab_Å": {"I1–Rh(s)": [2.64, 2.66, 2.66]}, "bader_charge_e": 0.14, "work_function_eV": {"the_layer_alone": 5.65, "with_it": 5.84}, "wavenumbers_cm-1": "79 84 138", "to_the_nearest_spectators_Å": ["I1–Cl(l) 3.60", "I1–Cl(l) 3.61", "I1–Cl(l) 3.87"], "structure_Å": "I1 0.00 0.00 2.11; Rh(s) 0.01 -1.60 -0.02; Rh(s) -1.33 0.76 -0.05; Rh(s) 1.39 0.78 -0.02; Cl(l) -3.34 -1.34 2.21; Cl(l) -0.53 3.57 2.20; Cl(l) 3.72 1.07 2.27"}, "run_times": ["a search for a fragment's layers with the learned potential PET-MAD (80 atoms): 1,320 s on 16 vCPUs (AMD EPYC).", "anneals by molecular dynamics, and relaxations with a learned potential, and not DFT (71 atoms): 82 s on one shared H100.", "relaxations with a learned potential, and not DFT, 2 runs (71 to 72 atoms): 2 s each on one shared H100.", "rev-vdW-DF2 relaxation of a slab in our DFT code, 9 runs (71 to 72 atoms): 32 to 175 s each on 16 vCPUs (AMD EPYC, Intel Xeon).", "rev-vdW-DF2 single point on a slab in our DFT code, with a search for lower electronic states, 4 runs (71 to 72 atoms): 17 to 359 s each on 16 vCPUs (AMD EPYC, Intel Xeon).", "a search for a fragment's poses with the learned potential PET-MAD (65 atoms): 43 s on 16 vCPUs (AMD EPYC).", "a search for a fragment's poses among spectators with the learned potential PET-MAD (72 atoms): 249 s on 16 vCPUs (Intel Xeon).", "r²SCAN+rVV10 single point on a slab in our DFT code, with a search for lower electronic states, 2 runs (71 to 72 atoms): 145 to 171 s each on 16 vCPUs (AMD EPYC).", "optB88-vdW single point on a slab in our DFT code, with a search for lower electronic states, 2 runs (71 to 72 atoms): 63 to 66 s each on 16 vCPUs (AMD EPYC).", "RPBE single point on a slab in our DFT code, with a search for lower electronic states, 2 runs (71 to 72 atoms): 42 to 44 s each on 16 vCPUs (AMD EPYC).", "rev-vdW-DF2 force constants of an adsorbate by finite differences in our DFT code (72 atoms): 121 s on 16 vCPUs (Intel Xeon)."]}